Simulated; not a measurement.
{"formula": "GaSnBrCl4", "space_group": "C2/m", "property": "band gap under pressure", "method": {"name": "r²SCAN+rVV10, from cells of slightly less and more volume with the shape and atoms relaxed, at 0 K", "program": "dft", "known_error": "In our tests of r²SCAN on nine mostly stiff crystals without moments, the gap's dE/d ln V was on average 1.0 eV from the measured one and its dE/dP 7 meV per GPa, though a soft crystal's error per GPa can be many times that."}, "notes": ["Its molecules, chains or layers are only weakly bound to one another, so the modulus, and any slope per GPa, is rough.", "The slopes leave out spin–orbit coupling, which can change them.", "The remaining notes are on the crystal's structure and ground state.", "The gap of a halide in r²SCAN+rVV10 is typically 25 to 35% too narrow, by our tests."], "caution": "Some of these results are doubtful; see the notes after them.", "structure": {"cell": {"a": 11.614, "b": 9.043, "c": 9.533, "beta": 114.28}, "sites": [["Ga", "4i", 0.1396, 0, 0.3381], ["Sn", "4i", 0.438, 0, 0.7636], ["Br", "4i", 0.3316, 0, 0.9695], ["Cl", "4i", 0.1588, 0, 0.5761], ["Cl", "4i", 0.3315, 0, 0.3547], ["Cl", "8j", 0.0245, 0.1862, 0.2056]], "relaxed_in": "r²SCAN+rVV10", "starting_structure": "a calculated one from the Alexandria database"}, "values": {"gap_slope_with_pressure_meV_per_GPa": -23.1, "gap_slope_with_log_volume_eV": 0.27, "least_direct_gap_slope_with_log_volume_eV": 0.11, "hydrostatic_bulk_modulus_GPa": 11.8}, "ground_state": {"method": "r²SCAN+rVV10", "program": "dft", "energy_above_hull_meV_per_atom": 32, "band_gap_eV": 3.34, "band_gap_with_spin_orbit_eV": 3.3, "magnetic_order": "none"}, "notes_on_the_results": {"notes": ["With 2% less and more volume (steps of 0.02 in ln V), and the shape and atoms relaxed, the pressure changes by +0.25 and −0.22 GPa, which is a bulk modulus of 11.8 GPa. Each 1% of volume changes a by 0.49%, b by 0.24% and c by 0.36%, and the angles too.", "The r²SCAN+rVV10 gap changes by −7 meV when squeezed and by +4 meV when stretched, so dE/d ln V is 0.27 eV and dE/dP is −23.1 meV per GPa.", "The least direct gap changes by −4 meV when squeezed and by 0 meV when stretched, so its dE/d ln V is 0.11 eV and its dE/dP is −9.7 meV per GPa. The two sides differ, so that slope is rough.", "A small strain leads to a lower energy, so the structure may be unstable, and these results are for it with its symmetry kept.", "A slope of under 1 eV in the volume is within the method's error, so even its sign is unsure."]}, "run_times": {"this_property": ["r²SCAN+rVV10 relaxation in a fixed cell, 9 runs (14 atoms, 100 k-points): from 13 s (6 steps) to 37 s (7 steps) on 16 vCPUs, summing to 3.3 min.", "r²SCAN+rVV10 single point with band energies, 3 runs (14 atoms): from 5 s (30 k-points, bands at 55 k-points) to 10 s (18 k-points, bands at 53 k-points) on 16 vCPUs, summing to 20 s.", "Together these used 58 vCPU-minutes."]}}